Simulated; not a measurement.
{"formula": "KBSe2", "space_group": "R-3c", "property": "Bader charges", "method": {"name": "r²SCAN+rVV10, with Bader's analysis of the density", "program": "our DFT code", "known_error": "In our tests on over 100 crystals, our DFT code's and VASP's mean charges of an element differed by 0.01 e in the median, and by about 0.3 e at most, in perchlorates, where our DFT code's match a calculation with all the electrons."}, "notes": ["Sites are numbered by element in the order of the structure's list, and are given only where an element's atoms differ by 0.05 e or more.", "A Bader charge is not an oxidation state: in a salt it's usually smaller, and in an alloy it also counts how the atoms share the space.", "Our own script averages the atoms' charges, and gives any maximum of the density on a bond between two like atoms of a non-metal or metalloid to those atoms.", "The remaining notes are on the crystal's structure and ground state.", "The gap in r²SCAN+rVV10 is typically 20 to 30% too narrow, by our tests."], "structure": {"cell": {"a": 16.37, "c": 8.509}, "sites": [["K", "18e", 0.4538, 0, 0.25], ["B", "18e", 0.1169, 0, 0.25], ["Se", "18e", 0.2335, 0, 0.25], ["Se", "18e", 0.8774, 0, 0.25]], "relaxed_in": "r²SCAN+rVV10", "starting_structure": "a calculated one from the Open Quantum Materials Database"}, "values": {"mean_charges_e": {"K": 0.82, "B": 1.02, "Se": -0.92}, "charges_of_unlike_sites_e": {"Se1": -0.99, "Se2": -0.86}, "mean_basin_volumes_Å3": {"K": 22.1, "B": 8.4, "Se": 39.5}}, "ground_state": {"method": "r²SCAN+rVV10", "program": "our DFT code", "energy_above_hull_meV_per_atom": 1, "magnetic_order": "none"}, "run_times": {"this_property": ["Our DFT code, r²SCAN+rVV10 single point with Bader charges (24 atoms, 80 k-points): 11 s on 16 vCPUs (AMD EPYC)."]}}